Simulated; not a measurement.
{"formula": "YTiO3", "space_group": "Cc", "property": "refractive index and optical absorption", "method": {"name": "r²SCAN+U by independent particles, moved to HSE06's gap, without excitons, local fields, phonons or spin–orbit coupling", "program": "dft", "known_error": "We have no test on magnets, and in our tests on 54 other crystals with direct gaps over 1.2 eV, it missed the refractive index measured below the gap by 3% on average."}, "notes": ["In a magnet one shift for all transitions is crude, and those within an ion's own shell, which colour many such crystals, are missing.", "HSE06 can hold up moments and open a false gap in a compound that is really a metal, as many with one d electron or a mixed valence are.", "The onsets share the error of HSE06's gap. In our tests on seven magnetic oxides of Ti or V, HSE06's gap was 0.9 to 2.2 eV wider than the measured one.", "Coordinates of k are in the reciprocal axes of the conventional cell.", "The remaining notes are on the crystal's structure and ground state.", "r²SCAN+U can choose the wrong magnetic order, or give one to a crystal that really has none.", "A U can give moments to a compound with one d electron that really has none, as it does the metal SrVO₃, and VO₂, whose ions really pair.", "With a U, an order of the d orbitals can distort a crystal far more than it really does."], "caution": "Some of these results are doubtful; see the notes after them.", "values": {"refractive_index_at_long_wavelengths": 2.32, "electronic_permittivity": 5.38, "refractive_index_at_589_nm": 2.58, "refractive_index_at_589_nm_by_polarisation": {"nearly perpendicular to the ab plane": 2.25, "at 5° from a": 2.66, "along b": 2.83}, "birefringence_at_long_wavelengths": 0.31, "birefringence_at_589_nm": 0.581, "abbe_number": null, "onset_of_direct_absorption_at_1_per_μm_eV": 1.87, "onset_above_band_gap_eV": 0.22, "onset_of_direct_absorption_at_10_per_μm_eV": 2.45, "direct_absorption_at_589_nm_per_μm": 5.6, "efficiency_of_an_ideal_solar_cell_0.5_μm_thick_by_direct_absorption_percent": 23.0}, "measured": ["Measured on YTiO3 (Pnma): electronic permittivity 3.8 (along b, 25 K, far-infrared ellipsometry).", "Measured on YTiO3 (Pnma): electronic permittivity 4 (along a, 25 K, far-infrared ellipsometry)."], "structure": {"cell": {"a": 10.591, "b": 6.117, "c": 11.811, "beta": 90.35}, "sites": [["Y", "4a", 0, 0.0021, 0], ["Y", "4a", 0.1618, 0.4982, 0.4586], ["Y", "4a", 0.3275, 0.0033, 0.0019], ["Ti", "4a", 0.1846, 0.1871, 0.7336], ["Ti", "4a", 0.3304, 0.3902, 0.2338], ["Ti", "4a", 0.4692, 0.1922, 0.734], ["O", "4a", 0.0047, 0.0045, 0.7166], ["O", "4a", 0.0064, 0.345, 0.0734], ["O", "4a", 0.158, 0.492, 0.2585], ["O", "4a", 0.1631, 0.1481, 0.9036], ["O", "4a", 0.1641, 0.193, 0.5625], ["O", "4a", 0.3184, 0.3535, 0.0717], ["O", "4a", 0.3299, 0.0105, 0.2122], ["O", "4a", 0.3444, 0.3228, 0.3923], ["O", "4a", 0.4808, 0.1782, 0.8961]], "relaxed_in": "r²SCAN+U (U = 1.4 eV on Ti)", "starting_structure": "a calculated one from the Alexandria database"}, "ground_state": {"method": "r²SCAN+U", "program": "dft", "energy_above_hull_meV_per_atom": 43, "magnetic_order": "antiferromagnetic", "kind_of_order_is_decided_in_this_method": false}, "notes_on_the_results": {"notes": ["Every transition is moved up by 0.70 eV, which makes the least direct gap 1.73 eV, as in HSE06. The band gap in HSE06 is 1.65 eV, and without phonons nothing is absorbed between the two.", "The transition across r²SCAN+U's least direct gap, at the zone-boundary point k = (0, 0, 0.5), is forbidden or nearly so: its Kane energy 2|p|²/m is under 0.01 eV. No transition at that point up to 3.0 eV higher has a mean Kane energy of 1 eV.", "Some polarisation reaches 1 per μm at 1.86 eV, and at 2.16 eV all of them do, a spread of 0.30 eV. The first polarisation lies along b and the last along c, 90° apart.", "Up to 9 eV, the mean ε₂, smoothed, has 5 peaks, of which the lowest in energy and the most prominent are 1.4 at 2.0 eV, 6.2 at 2.7 eV, 4.1 at 6.2 eV and 5.6 at 8.7 eV.", "Light of 589 nm lies above the direct gap, so the index there is the real part of a complex one, which we haven't tested and which can change fast with the wavelength. The mean index rises by 0.2825 from 656 to 486 nm, for an Abbe number of 5.6, which doesn't count, since the crystal absorbs at or near those wavelengths.", "The mean indices, the absorption, its onsets and the efficiency are from n and k averaged over the three principal polarisations, whose permittivities are the eigenvalues of the complex tensor. The electronic permittivity is the mean of those eigenvalues in the static limit, and so needn't be the mean index squared. At 589 nm the three polarisations have indices of 2.25, 2.66 and 2.83, and coefficients 4πk/λ of 0.46, 11 and 4.9 per μm. The onsets that are given for single polarisations are for linear ones, which needn't be these. Where the polarisations differ much, a real film or powder can be far from their mean, depending on its grains' size and orientation.", "Sunlight (AM1.5G) offers 24.0 mA/cm² above the band gap of 1.65 eV, of which a film 500 nm thick on a mirror, with no reflection at its front, absorbs 18.5 by direct transitions. With only the radiative loss of a perfect absorber with that gap, a film's efficiency would be 23.0%.", "The remaining notes are on the crystal's structure and ground state.", "The crystal's relaxation began in space group P6_3cm with 30 atoms in the primitive cell, and didn't keep that symmetry.", "The crystal lies 43 meV per atom above another structure of this formula, a measured one (COD 2101923) in space group Pnma.", "The magnetic order is undecided, since the lowest states are too close to rank with confidence."]}, "run_times": {"this_property": ["HSE06 single point with band energies (30 atoms, 24 k-points, bands at 4 k-points, spin-polarised): 4.0 min on 16 vCPUs (AMD EPYC).", "r²SCAN+U single point with independent-particle optics, 2 runs (30 atoms, 96 k-points, spin-polarised): 7.2 min (1 k-point for the optics, 98 empty bands) and 80 min (145 empty bands) on 16 vCPUs (AMD EPYC).", "Together these used 24 vCPU-hours."]}}